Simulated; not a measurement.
{"formula": "C9H7BrCuN3O2", "space_group": "P-1", "property": "effective masses", "method": {"name": "r²SCAN+rVV10 without spin–orbit coupling or phonons, as the bare bands' conductivity masses, averaged over each edge's carriers at 300 K", "program": "The DFT code and BoltzTraP2 26.3.1"}, "notes": ["A carrier's mass is the harmonic mean over directions.", "The distance to the next band is the least at one k-point, among the states within 0.1 eV of the edge.", "A density-of-states mass gives the effective density of states at 300 K, and can lie under the conductivity mass where a band isn't parabolic.", "Values are capped at 50 mₑ. A heavier mass is only rough, and the interpolation's noise can make it far too light.", "Coordinates of k are in the reciprocal axes of the conventional cell.", "The remaining notes are on the crystal's structure and ground state.", "r²SCAN binds monovalent Cu in halides too weakly against divalent Cu and the metal, by 0.3 to 0.5 eV for each Cu atom in our tests against measurement. So it makes the real CuCl, CuBr and CuI unstable, and halides with less Cu too stable.", "r²SCAN+rVV10 puts Cu's and Ag's filled d levels too high, so such a compound's gap is typically 0.6 to 1.1 eV too narrow, and can close."], "caution": "Some of these results are doubtful; see the notes after them.", "values": {"electron_mass_mₑ": 5.4, "electron_masses_by_direction_mₑ": {"at 25° from [1−10]": 3.2, "at 36° from [110]": 7.4, "at 30° from [101]": 9.7}, "electron_density_of_states_mass_mₑ": 3.7, "effective_density_of_conduction_states_at_300_K_per_cm3": 1.8e+20, "conduction_bottom_at": "zone-boundary point k = (0, 0.5, −0.5)", "distance_to_the_next_conduction_band_eV": 0.1, "hole_mass_mₑ": 4.9, "hole_masses_by_direction_mₑ": {"at 2° from a": 1.7, "at 4° from the normal to the ac plane": 22, "normal to the ab plane": "over 50"}, "hole_density_of_states_mass_mₑ": 5.9, "effective_density_of_valence_states_at_300_K_per_cm3": 3.6e+20, "valence_top_at": "zone-boundary point k = (0, 0.5, −0.5)", "distance_to_the_next_valence_band_eV": 0.02}, "structure": {"cell": {"a": 3.817, "b": 6.545, "c": 18.877, "alpha": 93.52, "beta": 91.83, "gamma": 96.35}, "sites": [["Cu", "2i", 0.1232, 0.198, 0.0222], ["C", "2i", -0.0036, 0.9107, 0.8284], ["C", "2i", 0.1529, 0.6196, 0.8501], ["C", "2i", 0.2036, 0.8342, 0.4307], ["C", "2i", 0.474, 0.3469, 0.746], ["C", "2i", 0.3789, 0.5392, 0.7302], ["C", "2i", 0.442, 0.5116, 0.3894], ["C", "2i", 0.3482, 0.7053, 0.3745], ["C", "2i", 0.6106, 0.2255, 0.6935], ["C", "2i", 0.4215, 0.6113, 0.6627], ["O", "2i", 0.1733, 0.78, 0.492], ["O", "2i", 0.1117, 0.0097, 0.4103], ["N", "2i", -0.0023, 0.2254, 0.1198], ["N", "2i", 0.1303, 0.8487, 0.7688], ["N", "2i", 0.2309, 0.6619, 0.783], ["H", "2i", 0.1113, 0.9444, 0.1639], ["H", "2i", 0.2106, 0.4835, 0.8757], ["H", "2i", 0.0076, 0.0892, 0.4509], ["H", "2i", 0.4416, 0.2914, 0.7986], ["H", "2i", 0.4072, 0.4571, 0.442], ["H", "2i", 0.6843, 0.0757, 0.7049], ["H", "2i", 0.345, 0.7605, 0.6516], ["Br", "2i", 0.4027, 0.7583, 0.053]], "relaxed_in": "r²SCAN+rVV10", "starting_structure": "a measured one from the Crystallography Open Database"}, "ground_state": {"method": "r²SCAN+rVV10", "program": "dft", "energy_above_hull_meV_per_atom": 228, "magnetic_order": "none"}, "notes_on_the_results": {"notes": ["Holes, whose edge lies at the zone-boundary point k = (0, 0.5, −0.5): 1.74 mₑ at 2° from a, 22.3 at 4° from the normal to the ac plane and 6900 normal to the ab plane, with a harmonic mean of 4.85. Their density-of-states mass, with all bands and valleys, is 5.90 mₑ. At the edge's own wavevector, the next band lies 0.07 eV lower. Among the states within 0.1 eV of the edge, that vertical distance falls to about 0.02 eV.", "The gap of these bands, 1.18 eV, is well under HSE06's with spin–orbit coupling, 2.27, so their edges may be other states than the real ones, or have other shapes.", "The remaining notes are on the crystal's structure and ground state.", "The crystal's relaxation moved far from the starting structure.", "Its volume ends 10% smaller and its cell's b ends 13% shorter than in the measured structure from which it began. The calculation leaves out thermal and zero-point expansion."], "on_the_method": {"known_error": "We have no test on bands as narrow as its electrons' and holes', whose masses depend strongly on the functional, and whose real carriers often hop as small polarons."}}, "run_times": {"this_property": ["r²SCAN+rVV10 single point with band energies, 5 runs (46 atoms, 24 k-points): from 11 s (bands at 1 k-point) to 46 s (bands at 320 k-points) on 16 vCPUs (AMD EPYC), summing to 2.3 min.", "BoltzTraP2, band interpolation and Boltzmann transport (46 atoms, 4 bands, 273 irreducible k-points): 3 s on 4 vCPUs (Intel Xeon).", "Together these used 37 vCPU-minutes."]}}